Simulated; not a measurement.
{"formula": "BaSi7N10", "space_group": "Pc", "property": "vacancy", "of": {"defect": "N vacancy", "site": ["N", "2a", 0.2154, 0.159, 0.3417], "charge": 0}, "method": {"name": "r²SCAN supercell, relaxed in a fixed cell", "program": "dft", "known_error": "In 25 pure metals the vacancy's energy was 0.3 eV from the measured one on average and up to 1.1 eV off, and five vacancies other than O's in compounds with a gap were 0.2 to 1.1 eV too low; no alloy or metallic compound was checked, and of magnetic compounds only two oxides, whose O vacancies were 0.3 and 0.9 eV too high."}, "notes": ["It is in a supercell of 72 atoms that repeats every 9.6 Å.", "In the compound the chemical potential of N is at most its element's, and wherever it is lower, the vacancy costs less by as much.", "Only the neutral defect was calculated, though in a crystal with a gap a charged one may cost less.", "An element's sites are numbered in the order in which the structure lists them.", "The remaining notes are on the crystal's structure and ground state.", "The gap in r²SCAN is typically 20 to 30% too narrow, by our tests."], "structure": {"cell": {"a": 6.873, "b": 6.718, "c": 9.626, "beta": 106.22}, "sites": [["Ba", "2a", 0.0003, 0.0947, 0.0009], ["Si", "2a", 0.1103, 0.3759, 0.3648], ["Si", "2a", 0.2932, 0.3655, 0.6798], ["Si", "2a", 0.4202, 0.0269, 0.3442], ["Si", "2a", 0.476, 0.3713, 0.9851], ["Si", "2a", 0.603, 0.0276, 0.6563], ["Si", "2a", 0.6635, 0.3814, 0.2888], ["Si", "2a", 0.8508, 0.3939, 0.5996], ["N", "2a", 0.0718, 0.3885, 0.5407], ["N", "2a", 0.2154, 0.159, 0.3417], ["N", "2a", 0.2559, 0.4156, 0.8487], ["N", "2a", 0.3913, 0.1324, 0.6963], ["N", "2a", 0.4616, 0.4629, 0.1487], ["N", "2a", 0.5137, 0.1171, 0.0003], ["N", "2a", 0.6379, 0.1307, 0.307], ["N", "2a", 0.6744, 0.4996, 0.9486], ["N", "2a", 0.8009, 0.1678, 0.6546], ["N", "2a", 0.881, 0.4223, 0.2352]], "relaxed_in": "r²SCAN", "starting_structure": "a calculated one from the Materials Project"}, "values": {"formation_energy_with_its_atom_put_in_its_element_eV": 4.75, "the_same_with_no_atom_moved_eV": 5.06, "element_as": "N₂ molecules", "change_of_net_moment_muB": 1.0}, "ground_state": {"method": "r²SCAN", "program": "dft", "energy_above_hull_meV_per_atom": 0, "magnetic_order": "none"}, "notes_on_the_results": {"notes": ["Of the sites that DFT relaxed, the cheapest is N2.", "Relaxing moves the nearest atoms: 2 Si by between 0.11 Å inwards and 0.05 Å outwards.", "The crystal's gap in r²SCAN is 4.48 eV, and the vacancy leaves 1.0 electrons in it, about 0.3 eV above the valence band, and 1.0 electrons in it, about 2.3 eV above the valence band, and 1.0 empty states in it, about 3.6 eV above the valence band. Further empty levels lie down to about 0.1 eV under the conduction band.", "A learned potential (PET-OMat) gave DFT its first guesses, and found no other low minimum by pushing the atoms around this vacancy. Also relaxed: N9, 0.07 eV higher (its largest move is Si's 0.19 Å and its highest filled level lies about 2.5 eV above the valence band); N7, 0.41 eV higher (its largest move is Si's 0.30 Å and its highest filled level lies about 1.8 eV above the valence band); N6, 0.52 eV higher (its largest move is Si's 0.23 Å and its highest filled level lies about 1.7 eV above the valence band); N4, 0.57 eV higher. Further sites were relaxed only with that potential, which can't rule out N5, N3, N10 and 2 more."]}, "run_times": {"this_property": ["The learned potential PET-OMat, relaxations of a supercell with a vacancy (71 atoms, 10 defect positions): 84 s on 16 vCPUs (AMD EPYC).", "r²SCAN relaxation in a fixed cell, 13 runs (9 k-points): from 24 s (71 atoms, 7 steps) to 58 s (71 atoms, spin-polarised, 5 steps) on 16 vCPUs (Intel Xeon), summing to 8.3 min.", "r²SCAN single point, 20 runs: from 10 s (36 atoms, 36 k-points) to 54 s (71 atoms, 9 k-points, spin-polarised) on 16 vCPUs (Intel Xeon), summing to 11 min.", "r²SCAN single point (36 atoms, 18 k-points): 21 s on 4 vCPUs (Intel Xeon).", "Together these used 5.5 vCPU-hours.", "Its runs, timed or not, include those on the perfect crystal, but not any shared ones behind its element's energy."]}}